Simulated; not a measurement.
{"material": "amorphous Ir₃₉Ti₃₃Zr₂₈", "nominal_atomic_percent": {"Ir": 39.0, "Ti": 33.0, "Zr": 28.0}, "how_its_cells_were_made": "The learned potential PET-MAD-S 1.6 cooled 6 melts of about 100 atoms (starting temperature 2300 to 2700 K) at 18 to 21 K/ps, with its pressure corrected to DFT's, to 45% of their starting temperature, and then to 300 K in a few ps. VASP, in r²SCAN at one k-point, without spin, then relaxed each glass's atoms and volume at 0 K. So fast a quench leaves more disorder than a real glass has, and the composition may really crystallise or unmix.", "cell": "Number 5 of 6. One cell's values scatter about the glass's.", "atoms_in_the_cell": {"Ir": 38, "Ti": 32, "Zr": 27}, "structure": {"method": "A learned potential's quench, relaxed in r²SCAN by VASP.", "cubic_cell_side_angstrom": 11.945, "positions_angstrom": {"Ir": [[11.32, 3.5, 7.53], [11.22, 7.18, 9.58], [10.44, 9.32, 1.16], [10.82, 5.45, 11.93], [5.68, 7.58, 3.1], [5.54, 5.38, 5.45], [3.21, 10.35, 5.08], [3.49, 1.41, 8.31], [1.66, 6.17, 4.98], [8.45, 9.16, 6.25], [0.25, 5.77, 2.64], [1.66, 8.41, 6.39], [7.0, 3.09, 9.53], [1.89, 3.04, 2.94], [3.84, 11.53, 0.99], [11.27, 2.78, 11.58], [6.89, 8.42, 10.91], [4.04, 10.64, 9.21], [7.28, 11.85, 6.83], [5.33, 2.59, 4.66], [7.36, 5.6, 10.73], [11.51, 11.33, 8.19], [5.98, 7.59, 6.98], [6.14, 9.9, 1.41], [4.11, 4.23, 0.74], [7.53, 0.71, 10.9], [10.44, 9.07, 4.3], [9.26, 9.39, 9.28], [0.1, 1.21, 4.01], [3.05, 6.52, 11.03], [7.8, 3.0, 2.37], [2.18, 2.58, 10.5], [5.19, 11.71, 3.48], [9.31, 0.65, 2.83], [1.23, 10.38, 0.92], [9.6, 2.43, 4.9], [9.47, 5.08, 6.51], [9.41, 5.03, 3.64]], "Ti": [[2.0, 3.34, 7.52], [3.28, 4.31, 4.84], [6.91, 0.56, 1.42], [7.54, 7.77, 1.42], [8.56, 5.23, 1.11], [3.92, 9.39, 2.68], [2.21, 11.62, 3.12], [8.43, 10.22, 11.69], [6.35, 3.44, 0.17], [5.73, 10.82, 11.08], [0.73, 10.76, 5.36], [10.12, 7.16, 2.34], [5.17, 7.36, 9.38], [11.44, 11.01, 2.84], [11.87, 1.3, 6.54], [3.98, 9.12, 7.24], [9.42, 7.49, 11.31], [4.85, 3.13, 7.04], [2.23, 11.6, 10.54], [5.37, 6.38, 0.18], [3.9, 7.56, 4.92], [10.85, 6.78, 5.09], [0.14, 6.07, 7.35], [5.98, 0.87, 8.78], [7.29, 1.02, 4.43], [6.66, 5.08, 7.9], [4.78, 0.22, 6.16], [8.74, 2.84, 11.71], [7.59, 3.95, 5.13], [2.49, 1.53, 5.24], [2.06, 11.36, 7.59], [9.1, 11.81, 9.1]], "Zr": [[8.5, 2.33, 7.38], [10.22, 0.39, 0.34], [4.32, 2.04, 2.33], [1.1, 8.56, 3.44], [9.73, 11.53, 5.66], [0.61, 7.49, 0.34], [9.7, 4.6, 9.49], [11.46, 9.98, 10.65], [3.33, 6.01, 7.49], [1.39, 1.28, 0.89], [8.61, 7.07, 8.08], [6.04, 9.73, 5.08], [1.86, 8.33, 9.16], [4.39, 4.25, 9.83], [5.93, 4.9, 2.81], [8.35, 10.12, 3.01], [3.51, 8.99, 11.78], [11.88, 1.69, 9.41], [1.07, 5.05, 9.78], [0.07, 3.97, 4.93], [1.38, 4.36, 0.64], [7.83, 7.05, 4.72], [10.74, 3.1, 2.23], [6.76, 9.83, 8.48], [11.14, 8.9, 7.27], [3.0, 6.31, 2.34], [4.47, 1.47, 11.18]]}}, "density": {"method": "The volume that VASP's r²SCAN gave after the learned potential's quench.", "known_error": "Against 31 measured amorphous metals it was 3% high on average, and its root-mean-square error in a change was 9%.", "g_per_cm3": 11.0}, "resistivity": {"method": "Calculated by the Kubo–Greenwood formula, in r²SCAN without spin, by our plane-wave PAW DFT code, at 500 eV on a shifted 3×3×3 mesh. The formula's delta function is broadened to a half-width of 0.1 eV at 1/e of its height. The conductivity is averaged over the axes. The structure is VASP's relaxed one, with no thermal motion, so the temperature enters only by the Fermi function. Spin–orbit coupling, localisation beyond the cell, and a real sample's impurities, voids and surfaces are left out.", "known_error": "It narrowly missed our bar on 93 measured amorphous metals with under 40% of Mn, Fe and Co. It was about 10% low on average, and the root-mean-square error of the logarithm was 26% (32% among films), against 53% for one constant. By a split made afterwards, the 71 that are based on transition metals give 21% against 28%, with 83% of clearly different pairs in the right order, where our bar is 85%. All ten that measure over 300 µΩ cm came out at 0.4 to 0.7 of that. Only one of the 93 held nitrogen, and none was a boride or phosphide of an early transition metal.", "at_300_k_microohm_cm": 176.0, "at_other_broadenings_microohm_cm": {"0.05 eV": 175.0, "0.2 eV": 178.0, "0.4 eV": 178.0}, "notes_on_the_results": {"cautions": ["Among the checked alloys that were calculated at 100 to 200 µΩ cm, one constant did as well as this method (22%), so a small difference from another such alloy may not be real."]}}, "density_of_states": {"method": "Our sums over the same levels, in r²SCAN without spin, by our plane-wave PAW DFT code, each broadened by exp(−x²/s²) with s = 0.15 eV, and counting both spins.", "known_error": "It wasn't checked against measurements. A measured Sommerfeld coefficient is larger than the bare one, by the electrons' coupling to vibrations and spins.", "at_the_fermi_level_per_ev_and_atom": 0.84}, "run_times": ["r²SCAN ground state and Kubo–Greenwood sums in our DFT code (97 atoms): 344 s on 16 vCPUs (AMD EPYC)."]}